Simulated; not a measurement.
{"material": "amorphous SiO₂/largely crystalline HfO₂ with an oxide layer of 75% Zr and 25% Na", "family": "dipole layers between amorphous silica and largely crystalline hafnia", "design": {"dopant": "Zr", "codopant": "Na", "share": 25}, "added_cations_1e14_per_cm2": {"Na": 1.81, "Zr": 5.44}, "method": "Learned potentials made this structure. NEP89 quenched the two films, and PET-MAD relaxed them, and then, with every mass set to 25 u, melted the middle of the stack at 5000 K, held it at 3200 K for 4.5 ps, cooled it to 1400 K in 9 ps and then to 100 K, and relaxed it. r²SCAN at 500 eV (PAW, Γ point, dipole correction) then relaxed it for up to 12 steps, towards 0.12 eV/Å. Atoms tagged 0 stayed where the potentials put them, and those tagged 2 moved as one body. The undoped stacks' and crystalline oxides' values were calculated beforehand in the DFT code, with the same PAW files. A threshold shift is the vacuum step of a blank, which is the same stack with a layer of HfO₂, less this stack's.", "check_against_measurements": "This method missed its check: for six elements, differences between mean shifts were 0.32 V off, where 0.25 was allowed and predicting no change gives 0.44. That supports a large change's direction, and not its size. The other quantities are unchecked. No measured shift was compared for Na. No measured shift was compared for Zr.", "limits": "There is no silicon channel, gate metal or fixed charge, and the layer was put at the interface by hand. The potentials have no explicit long-range electrostatics. PET-MAD's energies favour large dipoles more than r²SCAN's do, so it probably exaggerates differences between layers. The slab's free faces can set its gap. The melt's height is fixed by an assumed volume for each oxide, which the added thickness mostly repeats.", "note": "This is one small glass. Its step scatters from glass to glass by 0.6 to 1.2 V, depending on the layer, so only the mean of many is a prediction. A state's shares are as the DFT code divides it among the atoms, and another division would give other shares.", "zero_of_the_shifts": "The blank only adds HfO₂ to HfO₂, which should shift nothing, yet its vacuum step lies 0.26 ± 0.05 V from that of the stack with no layer, for an unknown cause. So the zero of these shifts is unsure by about that much, and those from the blank were mostly more negative than the measured ones.", "threshold_shift_of_all_cells_V": {"mean": -0.462, "standard_error": 0.076, "cells": 128, "mean_from_the_stack_with_no_layer": -0.198}, "r2SCAN": {"vacuum_step_hafnia_less_silica_eV": -1.134, "slab_gap_eV": 3.961, "highest_filled_state_shares": {"Si": 0.05, "O": 0.94, "Hf": 0.0, "Zr": 0.0, "Na": 0.01}, "lowest_empty_state_shares": {"Si": 0.0, "O": 0.39, "Hf": 0.45, "Zr": 0.16, "Na": 0.0}, "threshold_shift_V": -0.239, "largest_force_left_eV_per_angstrom": 0.068, "dopants": {"Na": {"effective_coordination_number": 3.68, "oxygen_bond_angstrom": 2.427, "share_of_its_oxygens_on_Si": 0.75, "share_of_its_oxygens_on_Hf": 0.25}, "Zr": {"effective_coordination_number": 5.1, "oxygen_bond_angstrom": 2.064, "share_of_its_oxygens_on_Si": 0.38, "share_of_its_oxygens_on_Hf": 0.58}}, "Si_O_Si_bridges": 42, "oxygens_on_one_Si": 12, "O_O_bonds": 0}, "structure_from_the_learned_potentials": {"cell_angstrom": [10.5, 10.5, 29.0], "elements": "Si Si Si O Si O Si O O O O Si Si Si Si O O Si O Si Si O O Si O Si O O Si O O Si O Si O Si Si O Si Si Si O O O O O O O O Si O O O O Si O O O O O O O O O O O O O O O O O O Hf Hf O O O O O O O O O Hf O O O O O O O O Hf O O O Hf O Hf O O Hf O Hf Hf Hf O O O Hf O O Hf Hf O O Hf O O Hf Hf O O O Hf Hf O O Hf Hf O Hf O O O O Hf Hf O O Hf O O O Zr Zr O O O Na O O O Na Zr O Zr Zr O O O O Zr O", "tags": "101111000111011101011101101001101000010001110000010101001001000001010111211112112111222122212111221211221122222222112222112121111211212112121221111111111111111111111", "positions_angstrom": [[4.639, 6.516, 10.556], [4.583, 10.281, 6.194], [7.538, 6.999, 13.333], [0.906, 9.13, 9.428], [2.043, 7.31, 16.341], [7.88, 4.136, 10.25], [7.96, 3.932, 8.58], [3.571, 0.845, 5.436], [2.392, 4.998, 7.698], [5.564, 1.129, 11.285], [5.842, 7.056, 9.633], [6.991, 4.72, 11.558], [2.43, 1.911, 5.953], [3.335, 8.39, 12.515], [4.416, 2.009, 10.649], [3.192, 1.004, 10.108], [4.439, 0.126, 7.797], [3.027, 3.541, 13.088], [9.932, 1.533, 7.452], [9.411, 1.201, 11.437], [0.614, 9.23, 11.071], [1.951, 4.813, 12.858], [4.771, 2.489, 8.975], [2.773, 5.707, 14.004], [7.906, 5.995, 12.06], [3.667, 1.329, 8.599], [6.892, 8.353, 12.757], [2.744, 3.464, 5.525], [8.448, 7.494, 6.751], [5.414, 5.23, 11.239], [4.36, 7.848, 11.413], [3.612, 7.319, 6.481], [2.32, 2.543, 14.119], [7.721, 10.218, 6.013], [0.664, 5.128, 5.832], [2.115, 6.365, 8.53], [6.062, 6.389, 8.22], [1.878, 8.715, 11.926], [2.249, 4.91, 6.073], [8.604, 1.15, 8.306], [9.87, 1.815, 5.849], [3.712, 2.997, 11.749], [8.752, 7.314, 14.392], [9.909, 8.051, 10.881], [9.361, 3.34, 5.511], [0.924, 1.578, 5.384], [7.606, 2.42, 8.121], [9.434, 7.773, 8.029], [8.337, 8.736, 5.71], [10.374, 7.845, 9.308], [4.711, 6.505, 7.359], [6.847, 3.693, 12.805], [7.852, 10.403, 7.625], [0.71, 8.184, 16.172], [9.651, 4.77, 6.255], [9.295, 4.494, 7.827], [0.685, 6.42, 9.257], [6.132, 10.405, 5.667], [3.072, 6.178, 5.425], [0.13, 0.104, 11.673], [4.128, 8.732, 5.895], [7.008, 7.414, 7.445], [8.808, 6.131, 5.92], [6.715, 4.896, 8.209], [2.352, 7.602, 7.491], [1.976, 5.942, 15.381], [8.712, 0.802, 5.269], [3.244, 6.225, 9.76], [2.51, 1.845, 7.58], [8.98, 0.964, 9.848], [8.158, 0.594, 12.299], [9.907, 2.62, 11.892], [8.596, 1.688, 23.657], [3.138, 7.006, 19.596], [8.526, 10.239, 19.59], [2.018, 8.645, 19.557], [4.453, 10.307, 18.222], [8.566, 3.438, 21.703], [4.245, 1.346, 16.23], [1.86, 0.466, 17.763], [0.912, 8.674, 23.731], [4.485, 8.638, 20.094], [9.612, 6.302, 17.666], [2.029, 6.554, 17.792], [4.72, 5.176, 22.187], [8.6, 8.68, 23.667], [8.563, 10.427, 21.711], [7.447, 7.517, 17.636], [5.84, 3.429, 21.891], [3.35, 1.68, 23.669], [8.569, 6.938, 21.702], [4.433, 1.733, 19.923], [0.596, 6.932, 21.902], [3.075, 3.39, 19.609], [5.898, 9.287, 16.314], [9.778, 5.285, 20.041], [3.352, 8.671, 23.657], [7.31, 6.929, 23.284], [0.317, 1.773, 16.229], [9.976, 5.184, 22.188], [6.773, 2.227, 16.146], [8.621, 4.459, 15.184], [7.305, 3.433, 23.283], [3.317, 6.909, 21.709], [8.539, 7.054, 19.4], [2.936, 10.376, 19.555], [9.976, 8.679, 22.2], [3.311, 10.433, 21.712], [3.312, 3.42, 21.704], [3.35, 5.167, 23.663], [9.977, 1.681, 22.196], [0.909, 1.682, 23.726], [0.907, 5.182, 23.721], [7.308, 10.431, 23.291], [5.771, 8.683, 18.344], [9.381, 1.678, 20.017], [0.588, 3.431, 21.905], [2.061, 10.427, 23.301], [6.161, 8.677, 23.715], [0.59, 10.429, 21.917], [8.391, 3.646, 19.661], [2.325, 1.947, 16.036], [6.155, 5.18, 23.713], [9.715, 3.486, 18.18], [8.597, 5.188, 23.654], [5.682, 5.013, 18.414], [5.402, 1.695, 18.005], [7.193, 8.688, 19.798], [6.71, 3.05, 18.864], [2.06, 6.923, 23.294], [0.324, 10.122, 16.231], [1.777, 1.732, 19.932], [4.72, 1.681, 22.193], [1.936, 5.142, 19.843], [6.158, 1.686, 23.716], [4.342, 3.505, 17.941], [9.706, 8.644, 20.031], [4.728, 8.675, 22.191], [0.357, 1.764, 18.434], [5.835, 10.43, 21.907], [2.124, 0.069, 15.242], [2.06, 3.427, 23.292], [5.842, 6.926, 21.892], [7.278, 5.428, 19.59], [1.769, 3.327, 17.816], [4.156, 9.915, 15.331], [8.208, 6.34, 16.058], [6.612, 6.103, 14.357], [3.349, 8.217, 16.097], [6.044, 0.351, 14.351], [10.111, 2.806, 14.146], [9.07, 10.268, 15.317], [7.042, 0.286, 18.161], [4.093, 9.591, 13.274], [10.264, 4.753, 11.357], [7.309, 0.278, 15.953], [4.771, 6.88, 18.269], [0.592, 5.076, 18.354], [6.417, 10.278, 12.52], [4.441, 5.05, 20.088], [3.981, 4.546, 14.058], [6.543, 5.086, 16.624], [9.789, 0.012, 18.016], [6.787, 3.975, 14.846], [3.189, 7.146, 13.52]]}, "structure_after_r2SCAN": {"cell_angstrom": [10.5, 10.5, 29.0], "elements": "Si Si Si O Si O Si O O O O Si Si Si Si O O Si O Si Si O O Si O Si O O Si O O Si O Si O Si Si O Si Si Si O O O O O O O O Si O O O O Si O O O O O O O O O O O O O O O O O O Hf Hf O O O O O O O O O Hf O O O O O O O O Hf O O O Hf O Hf O O Hf O Hf Hf Hf O O O Hf O O Hf Hf O O Hf O O Hf Hf O O O Hf Hf O O Hf Hf O Hf O O O O Hf Hf O O Hf O O O Zr Zr O O O Na O O O Na Zr O Zr Zr O O O O Zr O", "tags": "101111000111011101011101101001101000010001110000010101001001000001010111211112112111222122212111221211221122222222112222112121111211212112121221111111111111111111111", "positions_angstrom": [[4.646, 6.553, 10.535], [4.583, 10.281, 6.194], [7.56, 7.003, 13.259], [0.915, 9.184, 9.361], [2.063, 7.337, 16.228], [7.876, 4.13, 10.236], [7.96, 3.932, 8.58], [3.571, 0.845, 5.436], [2.392, 4.998, 7.698], [5.596, 1.166, 11.262], [5.855, 7.082, 9.618], [6.985, 4.727, 11.528], [2.43, 1.911, 5.953], [3.34, 8.452, 12.438], [4.43, 2.018, 10.628], [3.214, 0.992, 10.109], [4.439, 0.126, 7.797], [3.018, 3.586, 13.012], [9.932, 1.533, 7.452], [9.408, 1.229, 11.421], [0.633, 9.315, 11.002], [1.942, 4.851, 12.755], [4.771, 2.489, 8.975], [2.768, 5.749, 13.895], [7.936, 5.984, 12.003], [3.667, 1.329, 8.599], [6.877, 8.328, 12.672], [2.744, 3.464, 5.525], [8.448, 7.494, 6.751], [5.419, 5.269, 11.222], [4.366, 7.919, 11.335], [3.612, 7.319, 6.481], [2.311, 2.59, 14.037], [7.721, 10.218, 6.013], [0.664, 5.128, 5.832], [2.115, 6.365, 8.53], [6.062, 6.389, 8.22], [1.894, 8.796, 11.851], [2.249, 4.91, 6.073], [8.604, 1.15, 8.306], [9.87, 1.815, 5.849], [3.724, 3.03, 11.692], [8.784, 7.33, 14.295], [9.923, 8.141, 10.849], [9.361, 3.34, 5.511], [0.924, 1.578, 5.384], [7.606, 2.42, 8.121], [9.434, 7.773, 8.029], [8.337, 8.736, 5.71], [10.392, 7.891, 9.287], [4.711, 6.505, 7.359], [6.829, 3.691, 12.757], [7.852, 10.403, 7.625], [0.736, 8.213, 16.04], [9.651, 4.77, 6.255], [9.295, 4.494, 7.827], [0.693, 6.457, 9.266], [6.132, 10.405, 5.667], [3.072, 6.178, 5.425], [0.19, 0.203, 11.602], [4.128, 8.732, 5.895], [7.008, 7.414, 7.445], [8.808, 6.131, 5.92], [6.715, 4.896, 8.209], [2.352, 7.602, 7.491], [1.981, 5.968, 15.276], [8.712, 0.802, 5.269], [3.25, 6.235, 9.752], [2.51, 1.845, 7.58], [8.972, 0.971, 9.841], [8.195, 0.536, 12.269], [9.835, 2.666, 11.886], [8.544, 1.712, 23.527], [3.117, 7.033, 19.464], [8.524, 10.254, 19.46], [2.007, 8.676, 19.406], [4.459, 10.316, 18.07], [8.514, 3.462, 21.573], [4.279, 1.386, 16.103], [1.893, 0.519, 17.646], [0.859, 8.698, 23.601], [4.459, 8.666, 19.959], [9.619, 6.332, 17.552], [2.029, 6.582, 17.676], [4.668, 5.2, 22.057], [8.548, 8.704, 23.537], [8.511, 10.451, 21.581], [7.446, 7.531, 17.525], [5.788, 3.453, 21.761], [3.298, 1.704, 23.539], [8.517, 6.962, 21.572], [4.409, 1.744, 19.789], [0.544, 6.956, 21.772], [3.053, 3.414, 19.48], [5.942, 9.29, 16.207], [9.756, 5.306, 19.915], [3.3, 8.695, 23.527], [7.258, 6.953, 23.153], [0.34, 1.798, 16.124], [9.924, 5.208, 22.058], [6.82, 2.228, 16.053], [8.671, 4.462, 15.091], [7.252, 3.458, 23.153], [3.265, 6.933, 21.579], [8.526, 7.071, 19.282], [2.938, 10.399, 19.417], [9.924, 8.703, 22.07], [3.258, 10.457, 21.582], [3.259, 3.444, 21.573], [3.298, 5.191, 23.533], [9.925, 1.705, 22.065], [0.857, 1.706, 23.596], [0.855, 5.206, 23.591], [7.256, 10.455, 23.161], [5.768, 8.682, 18.222], [9.357, 1.7, 19.883], [0.536, 3.455, 21.775], [2.009, 10.451, 23.171], [6.109, 8.701, 23.585], [0.537, 10.453, 21.787], [8.375, 3.666, 19.531], [2.352, 1.986, 15.958], [6.103, 5.204, 23.582], [9.706, 3.51, 18.056], [8.545, 5.212, 23.524], [5.665, 5.028, 18.294], [5.407, 1.711, 17.887], [7.18, 8.71, 19.676], [6.689, 3.065, 18.763], [2.007, 6.947, 23.164], [0.355, 10.149, 16.102], [1.75, 1.766, 19.814], [4.667, 1.705, 22.063], [1.915, 5.163, 19.721], [6.105, 1.71, 23.586], [4.333, 3.516, 17.809], [9.69, 8.664, 19.903], [4.676, 8.699, 22.06], [0.345, 1.789, 18.313], [5.783, 10.454, 21.777], [2.167, 0.107, 15.148], [2.008, 3.451, 23.162], [5.79, 6.95, 21.762], [7.265, 5.444, 19.455], [1.768, 3.361, 17.698], [4.195, 9.942, 15.261], [8.216, 6.354, 15.955], [6.647, 6.113, 14.296], [3.381, 8.226, 15.997], [6.089, 0.357, 14.274], [10.161, 2.87, 14.109], [9.112, 10.283, 15.178], [7.055, 0.313, 18.045], [4.112, 9.631, 13.209], [10.19, 4.804, 11.354], [7.365, 0.277, 15.863], [4.764, 6.888, 18.146], [0.578, 5.101, 18.234], [6.432, 10.266, 12.451], [4.419, 5.064, 19.958], [3.973, 4.598, 13.964], [6.584, 5.08, 16.531], [9.813, 0.022, 17.891], [6.842, 3.953, 14.792], [3.168, 7.191, 13.417]]}, "run_times": ["melt and quench of 2 cells with the learned potential PET-MAD, 64 runs (165 atoms): 2,110 to 6,546 s each on 4 vCPUs (AMD EPYC, Intel Xeon).", "r²SCAN relaxation, 128 runs (165 atoms): 109 to 1,124 s each on 16 vCPUs (AMD EPYC, Intel Xeon).", "HSE06 single point, 4 runs (165 atoms): 453 to 757 s each on 16 vCPUs (AMD EPYC)."]}